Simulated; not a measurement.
{"formula": "Ca2SnTe3", "space_group": "Immm", "property": "large polarons", "method": {"name": "r²SCAN+rVV10, by Fröhlich's model and Feynman's solution of it, from the band masses, the Born charges and the vibrations at Γ, with the response to a field in r²SCAN", "program": "dft", "known_error": "In our tests on six simple semiconductors and halides, the electrons' coupling lay within 20% of the value that follows from measurements in five (listed by Devreese, arXiv:cond-mat/0004497) and was half of it in CuCl (whose measured phonon we took from memory), and holes, edges of d or f bands and compounds of Pb, Bi or Po weren't tested."}, "notes": ["Spin–orbit coupling is left out. Where an edge is made of the levels of Sn or Te, other than s levels, it can change that carrier's mass severalfold, and the other values change with the mass.", "Masses are in electron masses, at the polar phonons' energy from each band edge, and α is the Fröhlich coupling. The model leaves out short-range forces, which can trap a carrier whatever its α.", "Here k is in the reciprocal vectors of the cell that is given.", "The remaining notes are on the crystal's structure and ground state.", "The gap in r²SCAN+rVV10 is typically 20 to 30% too narrow, by our tests."], "caution": "Some of these results are doubtful; see the notes after them.", "structure": {"cell": {"a": 4.493, "b": 6.347, "c": 13.545}, "sites": [["Ca", "4i", 0, 0, 0.3342], ["Sn", "2a", 0, 0, 0], ["Te", "2d", 0.5, 0, 0.5], ["Te", "4j", 0.5, 0, 0.1673]], "relaxed_in": "r²SCAN+rVV10", "starting_structure": "a calculated one from the Alexandria database"}, "values": {"electron_frohlich_coupling": 1.06, "electron_polaron_binding_meV": 19, "electron_polaron_mass_m_e": 0.18, "hole_frohlich_coupling": 1.41, "hole_polaron_binding_meV": 25, "hole_polaron_mass_m_e": 0.44, "mean_longitudinal_polar_phonon_meV": 17}, "ground_state": {"method": "r²SCAN+rVV10", "program": "dft", "energy_above_hull_meV_per_atom": 27, "magnetic_order": "none"}, "notes_on_the_results": {"notes": ["ε∞ is 10.90 and ε₀ is 47.0, and 1/ε∞ − 1/ε₀, as a mean over directions, is 0.0698. The longitudinal polar modes that screen most lie between 9 and 25 meV.", "Electrons, at the zone-boundary point k = (0.5, 0.5, 0): the conductivity mass is 0.13, and α uses ⟨√m⟩² = 0.26. Summed over the polar modes, α is 1.06, and with a mean phonon of 18 meV the length √(ħ/2mω) is 28.7 Å. The polaron is bound by 18.8 meV, and its mass is 0.18. With the band's anisotropy, the coupling is taken to add to the polaron's mass as α = 1.80 would in a round band. By direction and band, the masses run from about 0.047 to 2.4 or more, so one mass stands for them only roughly. Another valley at the zone-boundary point k = (0, 0.5, 0.5), 0.10 eV further from the gap, is left out.", "Holes, at a point near k = (0.08, 0.5, 0.5): the conductivity mass is 0.29, and α uses ⟨√m⟩² = 0.46. Summed over the polar modes, α is 1.41, and with a mean phonon of 17 meV the length √(ħ/2mω) is 21.8 Å. The polaron is bound by 24.9 meV, and its mass is 0.44. With the band's anisotropy, the coupling is taken to add to the polaron's mass as α = 2.09 would in a round band. By direction and band, the masses run from about 0.11 to 1.8 or more, so one mass stands for them only roughly. Another valley at the zone-boundary point k = (0.5, 0.5, 0.5), 0.07 eV further from the gap, is left out.", "With so narrow a calculated gap, ε∞ and a light band's mass can be far off, and the polarons' values with them."]}, "run_times": {"this_property": ["r²SCAN+rVV10 finite-difference Γ-point phonons with their ground state (6 atoms, 135 k-points): 97 s on 16 vCPUs (Intel Xeon).", "r²SCAN DFPT permittivity and Born charges with their ground state (6 atoms, 135 k-points, 540-point k-mesh for the density and further k-points of its own for the field's response): 52 s on 16 vCPUs (AMD EPYC).", "r²SCAN+rVV10 single point with band energies, 7 runs (6 atoms, 48 k-points): from 4 s (bands at 1 k-point) to 11 s (bands at 91 k-points) on 4 vCPUs (Intel Xeon), summing to 42 s.", "r²SCAN+rVV10 single point with band energies (6 atoms, 48 k-points, bands at 197 k-points): 8 s on 16 vCPUs (Intel Xeon).", "Together these used 45 vCPU-minutes."]}}